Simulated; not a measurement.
{"formula": "HfCoSb", "space_group": "F-43m", "property": "point defect", "of": {"defect": "C on Sb's site"}, "method": {"name": "HSE06 supercell at one k-point, with the atoms held where r²SCAN left them after a search in PBEsol, and corrected for its size", "program": "VASP 6.6.1, with our DFT code for the band gap and the permittivities, and pydefect 0.10.1 for the correction"}, "notes": ["Charges from +1 to −1 were calculated, in a supercell of 48 atoms whose images lie 10.4 Å apart. There, at one mean-value k-point, away from Γ, VASP relaxed ten defect structures with PBEsol, and then, with r²SCAN, the best at each charge that the defect held. A relaxation stops, often at its first step in the second functional, once it is predicted to gain under 4 meV more in the first or 8 meV in the second, and that gain is counted. One that runs out of steps may have up to 50 meV left. The size correction (after Kumagai and Oba) uses a static permittivity of 24.", "This method has missed carriers that trap themselves on low-spin Co in its oxides, so it may miss one on Co here, and a level near a band edge may in truth be deeper.", "Each charge's spin was chosen at a k-point that splits degenerate levels, and in PBEsol unless another came close there, so a higher one may be the true one. Only the nearest neighbours are listed, so longer bonds may be left out.", "HSE06 may make the gap of a non-magnetic compound of Co far too wide, as it does pyrite's by over 1 eV, so levels may lie nearer one edge or both than is given.", "The remaining notes are on the crystal's structure and ground state.", "The gap in r²SCAN is typically 20 to 30% too narrow, by our tests."], "caution": "Some of these results are doubtful; see the notes after them.", "structure": {"cell": {"a": 6.028}, "sites": [["Hf", "4a", 0, 0, 0], ["Co", "4c", 0.25, 0.25, 0.25], ["Sb", "4b", 0.5, 0.5, 0.5]], "relaxed_in": "r²SCAN", "starting_structure": "a calculated one from the Open Quantum Materials Database"}, "values": {"host_band_gap_eV": 1.48}, "ground_state": {"method": "r²SCAN", "program": "our DFT code", "energy_above_hull_meV_per_atom": 0, "magnetic_order": "none"}, "notes_on_the_results": {"notes": ["VASP then ran HSE06 on three of the defect's structures and on the perfect cell, with the atoms held. Those are the states that were stable in r²SCAN or might become so, and the hybrid hasn't tested any other charge. The valence-band top is the perfect cell's highest level, moved by r²SCAN's step from its k-point to the true top, and the gap of 1.5 eV is HSE06's by our DFT code. These values leave out spin–orbit coupling, which narrows the ground state's gap by 0.03 eV.", "In a hybrid, at least one of this crystal's defects came out stable throughout the gap with its spin spread over many atoms. So the host's own atoms probably take moments in any cell that has spin, which then lies far too low beside those that were run without it. No charge or level here is settled.", "As the Fermi level rises through the gap, the defect's charge seems to go from +1 to 0, then −1. (+1/0) isn't settled, and came out 0.69 eV above the valence-band top and 0.79 eV below the conduction-band bottom. (0/−1) isn't settled, and came out 0.70 eV above the valence-band top and 0.77 eV below the conduction-band bottom.", "Counting from the valence-band top, the study from r²SCAN's energies, in the same gap, has (+1/0) at 0.18 eV; (0/−1) at 0.40 eV.", "At a charge of −1, it has 4 Co at 2.51 to 2.58 Å and 6 Hf at 2.82 to 2.88 Å, where Sb had 4 Co at 2.61 Å and 6 Hf at 3.01 Å. At a charge of 0, with one unpaired electron and 38% of the atoms' spin on one Co, it has 3 Co at 2.25 to 2.31 Å and 3 Hf at 2.56 Å, where Sb had 4 Co at 2.61 Å and 6 Hf at 3.01 Å (of which 3 Hf are now 3.33 to 3.35 Å away and 1 Co is now 3.41 Å away), and lies 0.7 Å off the site. At a charge of +1, with two unpaired electrons and 59% of the atoms' spin on three Co, it has 3 Co at 2.06 to 2.41 Å and 3 Hf at 2.50 to 2.63 Å, where Sb had 4 Co at 2.61 Å and 6 Hf at 3.01 Å (of which 3 Hf are now 3.35 to 3.48 Å away and 1 Co is now 3.45 Å away), and lies 0.7 Å off the site.", "At a charge of +1, HSE06 leaves a force of 0.8 eV/Å, net of any in the perfect cell, on an atom, so that state might gain up to some tenths of an eV by relaxing.", "In r²SCAN another spin lay about as low at a charge of +1. The hybrid wasn't run with that spin, so such a charge may be more stable than it seems here."], "on_the_method": {"known_error": "Only two deep acceptors' levels were checked, which were 0.06 and 0.13 eV deeper than measured."}}, "run_times": {"this_property": ["Our DFT code, r²SCAN single point (3 atoms, 6×6×6 k-mesh): 4 s on 4 vCPUs (Intel Xeon).", "Our DFT code, HSE06 single point with band energies (3 atoms, 7×7×7 k-mesh, bands at 4 k-points): 31 s on 16 vCPUs (Intel Xeon).", "Our DFT code, r²SCAN single point with band energies (3 atoms, 7×7×7 k-mesh, bands at 4 k-points): 3 s on 4 vCPUs (Intel Xeon).", "Our DFT code, r²SCAN DFPT Γ-point phonons, permittivity and Born charges with their ground state (3 atoms, 7×7×7 k-mesh, further k-points of its own for the field's response): 13 s on 4 vCPUs (AMD EPYC).", "pydefect, finite-size charge corrections, 12 runs: 1 to 3 s each on 4 vCPUs, summing to 22 s.", "Its runs, timed or not, include those on the perfect crystal, and the semilocal search for the defect's structures."]}}